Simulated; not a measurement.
{"formula": "CdS", "space_group": "R3m", "property": "Bader charges", "method": {"name": "r²SCAN+rVV10, with Bader's analysis of the density", "program": "our DFT code", "known_error": "In our tests on over 100 crystals, our DFT code's and VASP's mean charges of an element differed by 0.01 e in the median, and by about 0.3 e at most, in perchlorates, where our DFT code's match a calculation with all the electrons."}, "notes": ["A Bader charge is not an oxidation state: in a salt it's usually smaller, and in an alloy it also counts how the atoms share the space.", "Our own script averages the atoms' charges, and gives any maximum of the density on a bond between two like atoms of a non-metal or metalloid to those atoms.", "The remaining notes are on the crystal's structure and ground state.", "The gap in r²SCAN+rVV10 is typically 20 to 30% too narrow, by our tests."], "values": {"mean_charges_e": {"Cd": 0.94, "S": -0.94}, "mean_basin_volumes_Å3": {"Cd": 20.5, "S": 29.6}}, "structure": {"cell": {"a": 4.14, "c": 40.48}, "sites": [["Cd", "3a", 0, 0, 0], ["Cd", "3a", 0, 0, 0.1667], ["Cd", "3a", 0, 0, 0.4167], ["Cd", "3a", 0, 0, 0.5833], ["S", "3a", 0, 0, 0.0626], ["S", "3a", 0, 0, 0.2293], ["S", "3a", 0, 0, 0.4794], ["S", "3a", 0, 0, 0.646]], "relaxed_in": "r²SCAN+rVV10", "starting_structure": "a calculated one from the Alexandria database"}, "ground_state": {"method": "r²SCAN+rVV10", "program": "our DFT code", "energy_above_hull_meV_per_atom": 0, "magnetic_order": "none"}, "run_times": {"this_property": ["Our DFT code, r²SCAN+rVV10 single point with Bader charges (8 atoms, 196 k-points): 25 s on 4 vCPUs (AMD EPYC)."]}}